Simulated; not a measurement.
{"film": "amorphous In–Ga–Zn oxide (In:Ga:Zn = 3:1:2)", "defect": "one added H", "method": "Plane-wave PAW DFT in VASP 6.6.1, with the potentials In_d, Ga_d_GW, Zn, O and H, at 450 eV, in a periodic amorphous cell of about 72 metal atoms, made self-consistent at the one k-point (¼, ¼, ¼). Each run begins with a rough one in PBEsol, which in a charged cell gives a BRMIX warning, as it starts from neutral atoms. Every run is a single point at a structure that r²SCAN relaxed in our DFT code, in a cell that a learned potential had quenched. A defect's structure is a minimum from a search about one site. It needn't be the lowest there, nor its charge the stable one. The cell has one defect for about 100 O, and a uniform background cancels any charge. Its O are matched to the perfect film's by the least movement, which also names any vacant site, and a distance from the defect is from the nearest of that site and its H. r²SCAN and LAK are meta-GGAs, and HSE06 is a screened hybrid. A shift is a core electron's binding energy, as XPS sees it, less its element's mean in the perfect cell. An initial-state shift has no hole, and is that of the depth of r²SCAN's 1s level, for the metals too. A shift with the hole comes from the cost in total energy of taking an electron from one atom's O 1s, In 3d, Ga 2p or Zn 2p shell and out of the cell, while the valence electrons relax, without spin, and the atoms and the other core electrons are held. That cost less the 1s level's depth is set against its mean over eight O, or two atoms of that metal, drawn at random from the perfect cell, and the difference is added to the initial-state shift. A defect's cell is aligned with the perfect one on the levels of the half of the atoms that lie furthest from the defect. The atoms described are any hydroxyl's O, the nearest metal to any H on metal and, where electrons are trapped, the nearby metal or pair of metals whose spheres gain most s electrons in r²SCAN. Beside an H, those must also match the metals that hold the electrons in our DFT code. If that leaves no O or no metal, the most changed one is added, which is that within 4 Å whose 1s level the defect moves most, up or down. In, Ga and Zn count as bonded to O within 2.65, 2.35 and 2.5 Å, and to H within 2.45, 2.2 and 2.25, and H to O within 1.3.", "film's_making": "The film is modelled by 7 cubic, periodic and stoichiometric cells of 168 atoms, with no surface and no hydrogen of their own. A learned potential cooled each from a melt, at 10 K/ps from 1,900 to 700 K, at no pressure. 1 more of this film's cells was dropped for beginning to crystallise. r²SCAN relaxed the cells to zero pressure, though a cube keeps a shear stress of about 1 GPa, and aged them: it put a vacancy (neutral, and +2) or a proton at each O, or a hydride beside each metal atom, relaxed, undid that and relaxed again, and kept any form that was over 0.04 eV lower with no O–O or metal–metal bond. A wider search can still find lower ones. A sputtered or ALD film isn't made so, and its structure may differ.", "known_errors": "An initial-state shift can have the wrong sign beside a defect: in our first 450 or so defects, r²SCAN's hole added 0.4 to 1.0 eV at a hydroxyl, and took 0.3 to 1.0 eV from a metal with trapped electrons, 0.2 ± 0.1 from a hydride's metal and 0.1 ± 0.2 from an O beside a vacancy. Beside a charged defect that was alone, with no free carriers, the shifts would be roughly 0.2 eV higher for each positive charge and lower for each negative one, which can be 100% of them, and that isn't added. The few drawn atoms leave the zero of the shifts with a hole unsure by about 0.04 eV, or 8% of a shift of 0.5 eV. In five defects' cells, a cutoff of 600 eV or four k-points moved r²SCAN's shifts by at most 0.01 eV, or 2% of their mean size. Between gases, such shifts were within about 5% of those of PySCF with all electrons, though each metal had only two or three gases. No larger cell was tried, and no second code has repeated a film.", "lab_check": "Against hydroxyls' measured O 1s shifts in eight crystalline hydroxides and oxyhydroxides, r²SCAN's were 14% (0.16 eV) off on average, mostly too small, which passes our bar of 25%. LAK's and HSE06's were 12% off. In amorphous InGaZnO₄, ZnGa₂O₄ and ZnAl₂O₄, seven separations of O 1s from a metal's line, less the same in that metal's own oxide, were 92% (0.23 eV) off in r²SCAN, which misses that bar, though the sources themselves scatter by 0.1 to 0.3 eV. The shifts of metal–metal bonds in GaSe and InSe had the right sign and were 33% too small, but are too few for a test. No shift at a vacancy or a hydride was checked.", "series": "XPS shifts: added H atoms in amorphous In–Ga–Zn oxide (In:Ga:Zn = 3:1:2)", "cell": {"name": "cell 5, site 165", "atoms_with_no_defect": "In36 Ga12 Zn24 O96", "side_Å": 13.01, "film's_density_g/cm³": 6.19}, "charge": "−1", "hydrogen_is": "a hydroxyl", "atoms_within_4_Å_of_the_defect_or_described_below,_by_their_numbers_in_this_cell,_xyz_in_Å": "H 168: 0.00 0.00 0.00; O 102: 0.28 0.92 0.16; O 164: -0.75 -1.62 0.36; In 23: 0.63 -1.05 2.06; O 142: 1.30 -1.23 -1.63; In 14: -0.51 1.90 -1.52; Ga 40: -0.35 -2.11 -1.39; Zn 66: 2.16 1.61 0.17; Zn 48: -0.60 1.16 2.46; O 121: -2.37 1.32 -0.70; In 5: -2.61 -1.38 1.25; O 113: 2.37 -1.92 1.16; O 120: -1.77 -1.44 -2.48; O 165: -2.54 0.56 2.17; O 93: 1.54 2.71 -1.44; Zn 63: 3.01 -1.70 -0.71; O 118: 3.54 0.31 0.44; O 100: -1.00 2.97 1.79; O 132: 0.00 1.08 -3.45; Zn 64: -2.72 2.41 0.92; O 130: 1.93 3.07 1.39; In 22: 1.71 -0.58 -3.55", "about_this_form": ["Its H is bonded as at charge +1, and metals nearby trap the two further electrons. Except in Ga-rich films with no In, such forms nearly always lie over their site's form at +1 in HSE06, even with the Fermi level at the conduction edge."], "atoms": [{"line": "O 1s of atom 102", "is": "a hydroxyl's O", "neighbours_(and_how_many_O_each_metal_has)": "Zn at 2.00 Å (4 O), In at 2.10 Å (5 O), Zn at 2.47 Å (4 O); H at 0.978 Å", "from_the_defect_Å": 0.98, "in_the_perfect_film": "Zn at 1.87 Å (4 O), Zn at 1.94 Å (4 O), In at 2.00 Å (4 O)", "moved_from_there_Å": 1.96, "initial-state_shift_in_r²SCAN_eV": 0.34, "of_which_the_change_from_the_perfect_film_eV": 0.52, "shift_with_the_hole_eV": {"r²SCAN": 0.79, "LAK": 0.88, "HSE06": 0.76}}, {"line": "In 3d of atom 23", "is": "a metal with a share of the trapped electrons", "neighbours": "O at 2.13, 2.14 and 2.26 Å; nearest metal Zn at 2.57 Å", "from_the_defect_Å": 2.4, "in_the_perfect_film": "O at 2.00, 2.04, 2.06 and 2.10 Å; nearest metal In at 3.03 Å", "moved_from_there_Å": 0.66, "s_electrons_gained_in_r²SCAN": 0.17, "initial-state_shift_in_r²SCAN_eV": 0.28, "of_which_the_change_from_the_perfect_film_eV": 0.19, "shift_with_the_hole_eV": {"r²SCAN": -0.2, "LAK": -0.21, "HSE06": -0.26}}], "other_atoms_within_4_Å": {"columns": "the atom (and its neighbours), its distance from the defect in Å, its initial-state shift in r²SCAN, and the change in that from the perfect film, in eV", "rows": ["O 164 (In2Ga) 1.82 0.09 -0.35", "O 142 (InGaZn) 2.42 -0.17 -0.25", "In 14 (5 O, was 4 O) 2.48 -0.05 -0.39", "Ga 40 (4 O) 2.55 -0.14 -0.13", "Zn 66 (4 O) 2.70 -0.04 0.65", "Zn 48 (4 O) 2.79 0.61 0.67", "O 121 (In2Zn) 2.80 -0.50 -0.54", "In 5 (5 O) 3.20 0.43 0.04", "O 113 (In3Zn) 3.26 -0.24 -0.15", "O 120 (In2Ga) 3.37 0.15 -0.31", "O 165 (InGaZn2) 3.38 0.31 -0.12", "O 93 (In2Zn2, was In2Zn) 3.44 -0.23 -0.07", "Zn 63 (5 O, was 4 O) 3.53 0.04 -0.16", "O 118 (In2Zn2, was In2Zn) 3.58 -0.21 0.23", "O 100 (GaZn3) 3.61 -0.19 0.02", "O 132 (In4) 3.61 0.26 0.00", "Zn 64 (5 O) 3.75 -0.20 -0.07", "O 130 (InGaZn) 3.88 -0.23 0.11", "In 22 (5 O) 3.98 -0.07 -0.20"]}, "initial-state_shifts_in_r²SCAN_of_the_cell's_95_O_other_than_a_hydroxyl's": {"mean_change_from_the_perfect_film_of_the_11_within_4_Å_eV": -0.13, "greatest_eV": {"here": 0.69, "at_the_same_sites_in_the_perfect_film": 0.76}, "number_over_+0.8_eV": {"here": 0, "at_the_same_sites_in_the_perfect_film": 0}}, "rough_addition_to_the_shifts_beside_the_defect_if_it_were_alone,_with_no_background_or_free_carriers,_as_a_point_charge_in_the_film's_calculated_static_permittivity_eV": -0.19, "mean_seconds_for_one_hole_on_16_vCPUs,_with_the_last_two_starting_from_r²SCAN's_orbitals": {"the start in PBEsol": 244, "r²SCAN": 420, "LAK": 565, "HSE06": 2350}, "run_times": ["r²SCAN ground state, with core levels and field gradients, in VASP, 2 runs (168 to 169 atoms): 627 to 1,587 s each on 16 vCPUs (AMD EPYC, Intel Xeon).", "single points with a core hole in r²SCAN, then LAK, then HSE06, in VASP, 2 runs (169 atoms): 3,508 to 3,652 s each on 16 vCPUs (AMD EPYC, Intel Xeon).", "LAK ground state, with core levels and field gradients, in VASP (169 atoms): 953 s on 16 vCPUs (AMD EPYC).", "HSE06 ground state, with core levels and field gradients, in VASP (169 atoms): 3,674 s on 16 vCPUs (Intel Xeon)."]}